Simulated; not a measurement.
{"film": "amorphous LaAlO₃", "guest": "Sc", "charge": "+3", "method": "Plane-wave PAW DFT in our DFT code, at Γ, in fixed periodic cells with one added atom of the guest. Many starts were proposed by a learned potential, and r²SCAN found every structure here, with a cutoff of 330 eV, coarse grids and a held total spin. Energies are single points at those structures, with a free spin and the program's search for lower electronic states, in r²SCAN, r²SCAN+rVV10 and PBEsol at 570 eV, and in HSE06 and DD-PBE0 at 510 eV. (The cutoffs are smooth, and the program's warnings quote their upper ends, 10% higher.) Another method may prefer another site, spin or path than r²SCAN's. DD-PBE0 is PBE0 with 1/ε∞ of exact exchange, here 0.29. A full shell with a wide gap was tested for a magnetic state only in r²SCAN. There is no spin–orbit coupling, and no thermal or zero-point term. A cell's highest filled and lowest empty Kohn–Sham levels are given where they lie at the guest, shifted for its images, which can put them outside the gap.", "cells": "The film is modelled by 6 periodic cells, with no surface, which were chosen from 8 for a low energy and a wide gap. First the learned potential PET-MAD-S 1.6 quenched them from the melt at a median rate of about 60 K/ps, with springs to keep hot anions from pairing. r²SCAN, in an earlier build of our DFT code, then aged each by keeping whichever of over 100 local disturbances lowered it, and r²SCAN+rVV10 relaxed it to zero stress. This record uses 2 of them.", "check_against_measurements": "This film and charge haven't been checked. In the method's main check, which it missed, singly charged ions' barriers in SiO₂ and As₂Se₃ were about a quarter too low. Six looser comparisons were from 56% too low to 31% too high, and four disputed or doubtful measurements were missed by factors of 2 to 9.", "known_errors": "Cells' barriers scatter by a median 21% of their mean. A missed chain leaves a barrier too high, and a missed site too low. Searched twice as hard from another seed, 11 barriers under 2.8 eV moved by a mean of 7% (37% at worst). Higher ones are usually too high: 11 moved by a mean of 12% (39% at worst), mostly downwards. The RPA, at r²SCAN's structures, differed from 113 full shells' barriers by a mean of 4%, and VASP's r²SCAN from 14 barriers by 1%. In cells four times as large, 9 barriers at charge +1 moved by a mean of 1.4%, and 3 other saddles weren't found again. Real films have rarer and deeper traps, and other defects, than a few small cells do.", "film_alone": {"atoms_in_a_cell": {"Al": 21, "La": 21, "O": 63}, "density_g_per_cm3": 4.99, "r²SCAN_permittivity_at_Γ_as_a_median_of_three_cells": {"static": 16.14, "optical": 3.48}, "gap_at_Γ_eV": {"r²SCAN": 4.15, "r²SCAN+rVV10": 4.06, "PBEsol": 3.61, "HSE06": 5.2, "DD-PBE0": 6.3}}, "definitions": "A cell's barrier is the highest top on the lowest chain of hops found that takes the guest from its lowest site to a site at least 10 Å away, and counts from the lowest site. The search, in r²SCAN, pulled the guest from the low sites in many directions, ran elastic bands between some of them, converged the saddles that mattered, and relaxed to both sides of each. The other methods were run only at the first site and r²SCAN's one or two highest tops, so they can miss their own highest. It's that atom's own barrier, with no field and no other defect. The charge is the whole cell's, and the barrier has no correction for its images. The film's strain energy is that of its atoms as they stand, with the guest taken away, over the untouched film. Its lasting change compares the last site with the first, each emptied and relaxed. Two of the film's atoms count as bonded up to 0.33 Å over their covalent radii's sum, unless both are Si, Ge, B or P and they share two or more N, O or C neighbours. A bond is listed as broken or made only if their distance also changes by over 0.5 Å, and a metal's contacts with metals, Si or Ge aren't listed.", "this_charge's_mean_energy_over_the_stablest_at_mid-gap_eV": {"r²SCAN": 0.0, "HSE06": 0.0}, "methods_spread_percent_of_r²SCAN's": 10, "methods_agree_on_the_cells'_order": false, "rates": {"about": "log₁₀ of the rate a second of such a move, from each method's mean barrier, with an assumed prefactor of 10¹³ a second, no field, and the film and the charge unchanged. An error of 0.2 eV is 1.5 powers of ten at 400 °C.", "100 °C": {"r²SCAN": -32.7, "r²SCAN+rVV10": -32.7, "PBEsol": -28.3, "HSE06": -32.4, "DD-PBE0": -33.1, "r²SCAN's_slowest_and_fastest_cells": [-33.3, -31.8]}, "400 °C": {"r²SCAN": -12.3, "r²SCAN+rVV10": -12.3, "PBEsol": -9.9, "HSE06": -12.2, "DD-PBE0": -12.5, "r²SCAN's_slowest_and_fastest_cells": [-12.7, -11.9]}}, "by_cell": {"cell 1": {"search": "13 paths that a learned potential proposed, 301 pulls and 18 bands met 198 sites and 62 converged saddles, in 19,073 force calls, of which the last 5,258 gained little or nothing. It had gone on from a lower site that was found after it first ended.", "r²SCAN": {"lowest_site": {"film's_bonds_changed": {"broken": {"Al–O": 1, "La–O": 9}, "made": {"La–O": 12}}, "neighbours_Å": "O 2.00, O 2.02, O 2.05, O 2.11, O 2.19", "guest's_Bader_charge_e": 2.07, "cell's_moment_μB": 0, "film's_strain_energy_eV": 5.78, "atoms_within_3.6_Å_of_the_guest_xyz": "O -1.99 -0.11 -0.07; O 0.72 -0.76 1.73; O 0.21 -1.65 -1.19; O -0.09 1.88 0.96; O -0.07 1.03 -1.93; La -1.55 2.79 -0.61; La -1.78 -0.63 -2.66; Al -0.66 -3.15 -0.84; Al 2.37 -1.31 2.01; La -1.33 -1.71 2.68; Al 1.30 1.90 -2.62; Al -3.46 0.18 0.87"}, "highest_top": {"distance_from_the_lowest_site_Å": 8.0, "film's_bonds_changed_since_then": {"broken": {"Al–O": 1, "La–O": 15}, "made": {"La–O": 12}}, "neighbours_Å": "O 1.85, O 2.01, O 2.06, O 2.15, O 2.36, O 2.93", "guest's_Bader_charge_e": 1.96, "cell's_moment_μB": 0, "film's_strain_energy_eV": 7.62, "atoms_within_3.6_Å_of_the_guest_xyz": "O 0.39 -0.08 1.80; O 1.37 1.30 -0.68; O -2.03 -0.23 0.22; O -0.32 -1.87 -1.02; O -0.93 0.45 -2.12; Al -1.81 -0.96 -1.32; Al 0.63 1.43 -2.27; O -1.05 2.67 0.58; La 0.87 2.22 2.01; O 2.64 -1.76 0.34; La 0.49 -3.14 1.02; La -2.51 0.22 2.37; La 3.33 -0.19 -1.28"}, "hops": [{"top_eV": 0.55, "neighbours_at_the_top_Å": "O 1.96, O 2.01, O 2.09, O 2.10, O 2.21", "next_site_eV": 0.33, "neighbours_there_Å": "O 1.94, O 2.02, O 2.10, O 2.11, O 2.21", "guest_moves_Å": 0.1, "film's_largest_move_Å": 1.9, "lesser_sites_passed": 2}, {"top_eV": 3.08, "neighbours_at_the_top_Å": "O 1.94, O 1.97, O 1.99, O 2.07, O 2.44", "next_site_eV": 0.57, "neighbours_there_Å": "O 2.01, O 2.06, O 2.18, O 2.19, O 2.21, O 2.29", "guest_moves_Å": 3.7, "film's_largest_move_Å": 3.1, "lesser_sites_passed": 6}, {"top_eV": 3.25, "neighbours_at_the_top_Å": "O 1.95, O 1.96, O 2.00, O 2.07, O 2.67", "next_site_eV": 1.57, "neighbours_there_Å": "O 2.01, O 2.06, O 2.06, O 2.09, O 2.23", "guest_moves_Å": 3.7, "film's_largest_move_Å": 2.6, "lesser_sites_passed": 3}, {"top_eV": 1.79, "neighbours_at_the_top_Å": "O 1.98, O 2.04, O 2.06, O 2.13, O 2.58, O 2.60", "next_site_eV": 0.39, "neighbours_there_Å": "O 2.06, O 2.07, O 2.08, O 2.08, O 2.17", "guest_moves_Å": 0.9, "film's_largest_move_Å": 1.2, "lesser_sites_passed": 2}, {"top_eV": 3.43, "neighbours_at_the_top_Å": "O 1.85, O 2.01, O 2.06, O 2.15, O 2.36, O 2.93", "next_site_eV": 2.73, "neighbours_there_Å": "O 1.93, O 1.98, O 2.02, O 2.08, O 2.18", "guest_moves_Å": 2.4, "film's_largest_move_Å": 2.1, "lesser_sites_passed": 1}, {"top_eV": 3.34, "neighbours_at_the_top_Å": "O 1.94, O 2.01, O 2.03, O 2.10, O 2.49, O 2.91", "next_site_eV": 2.63, "neighbours_there_Å": "O 2.02, O 2.04, O 2.04, O 2.17, O 2.24, O 2.35", "guest_moves_Å": 1.5, "film's_largest_move_Å": 1.3}], "film's_bonds_changed_at_the_end": {"broken": {"Al–O": 1, "La–O": 17}, "made": {"Al–O": 1, "La–O": 13}}, "lasting_change_in_the_film_eV": -0.44}}, "cell 2": {"search": "8 paths that a learned potential proposed, 319 pulls and 12 bands met 221 sites and 53 converged saddles, in 20,195 force calls, of which the last 4,300 gained little or nothing.", "r²SCAN": {"first_site": {"film's_bonds_changed": {"broken": {"Al–O": 5, "La–O": 21}, "made": {"Al–O": 6, "La–O": 22}}, "neighbours_Å": "O 1.97, O 1.99, O 2.06, O 2.13, O 2.16", "guest's_Bader_charge_e": 2.07, "cell's_moment_μB": 0, "film's_strain_energy_eV": 6.21, "atoms_within_3.6_Å_of_the_guest_xyz": "O 0.59 1.62 0.94; O 0.46 0.13 -1.93; O -2.02 0.24 -0.35; O 1.88 -0.77 0.64; O -0.33 -0.90 1.94; Al 1.15 -1.85 1.86; Al 3.00 -1.07 -0.64; Al 0.13 3.24 0.55; La -0.79 1.06 3.14; La -1.81 -0.25 -2.91; Al -3.35 -0.88 -0.01"}, "highest_top": {"distance_from_the_lowest_site_Å": 4.4, "film's_bonds_changed_since_then": {"broken": {"Al–O": 5, "La–O": 26}, "made": {"Al–O": 5, "La–O": 21}}, "neighbours_Å": "O 2.05, O 2.07, O 2.10, O 2.13, O 2.22, O 2.56", "guest's_Bader_charge_e": 2.06, "cell's_moment_μB": 0, "film's_strain_energy_eV": 8.49, "atoms_within_3.6_Å_of_the_guest_xyz": "O 1.62 0.96 -0.80; O -0.95 1.78 -0.49; O -0.87 -0.31 -1.88; O 1.05 -1.85 -0.07; O -0.49 0.73 2.04; O -2.28 -1.03 0.53; Al -1.17 2.19 1.21; La 1.54 -0.90 -2.33; Al -1.21 1.57 -2.33; La -1.17 -2.04 2.09; Al -1.49 -1.72 -2.73"}, "hops": [{"top_eV": 2.49, "top_is": "the highest point of a pull or a band, as no saddle converged", "neighbours_at_the_top_Å": "O 1.95, O 2.08, O 2.08, O 2.54, O 2.59, O 2.61", "next_site_eV": 0.07, "neighbours_there_Å": "O 2.03, O 2.03, O 2.06, O 2.11, O 2.15", "guest_moves_Å": 1.5, "film's_largest_move_Å": 2.1, "lesser_sites_passed": 6}, {"top_eV": 1.78, "neighbours_at_the_top_Å": "O 2.01, O 2.03, O 2.07, O 2.09, O 2.54, O 2.73", "next_site_eV": 0.65, "neighbours_there_Å": "O 1.94, O 2.06, O 2.09, O 2.14, O 2.18", "guest_moves_Å": 0.5, "film's_largest_move_Å": 1.5, "lesser_sites_passed": 6}, {"top_eV": 1.4, "neighbours_at_the_top_Å": "O 1.98, O 2.07, O 2.17, O 2.18, O 2.39, O 2.50", "next_site_eV": 0.47, "neighbours_there_Å": "O 1.97, O 1.99, O 2.21, O 2.24, O 2.34, O 2.55", "guest_moves_Å": 0.7, "film's_largest_move_Å": 2.1, "lesser_sites_passed": 2}, {"top_eV": 3.32, "neighbours_at_the_top_Å": "O 2.05, O 2.07, O 2.10, O 2.13, O 2.22, O 2.56", "next_site_eV": 1.44, "neighbours_there_Å": "O 1.95, O 1.95, O 2.03, O 2.06, O 2.20", "guest_moves_Å": 5.0, "film's_largest_move_Å": 2.0, "lesser_sites_passed": 5}, {"top_eV": 2.55, "neighbours_at_the_top_Å": "O 1.89, O 1.96, O 2.10, O 2.27, O 2.39, O 2.90", "next_site_eV": 1.15, "neighbours_there_Å": "O 1.93, O 2.07, O 2.12, O 2.18, O 2.25, O 2.35", "guest_moves_Å": 1.7, "film's_largest_move_Å": 1.5, "lesser_sites_passed": 2}, {"top_eV": 3.25, "neighbours_at_the_top_Å": "O 1.92, O 1.97, O 2.02, O 2.04, O 2.50", "next_site_eV": 2.43, "neighbours_there_Å": "O 2.05, O 2.06, O 2.12, O 2.21, O 2.27, O 2.55, O 2.63", "guest_moves_Å": 5.3, "film's_largest_move_Å": 2.8, "lesser_sites_passed": 5}], "film's_bonds_changed_at_the_end": {"broken": {"Al–O": 6, "La–O": 31}, "made": {"Al–O": 5, "La–O": 27}}, "lasting_change_in_the_film_eV": 0.8}}}, "doubts": ["Some of these results are doubtful; see the notes after them."], "notes_on_the_results": {"doubts": ["In cell 2 the guest leaves the film damaged, so a lower way probably exists, which may be a collective one."]}, "run_times": ["further relaxations at one charge, in r²SCAN at the searches' cutoff, in our DFT code, 2 runs (106 atoms): 97 to 108 s each on one H100.", "a stretch of the search for hops, in r²SCAN at the searches' cutoff, in our DFT code, 10 runs (106 atoms): 324 to 1,097 s each on one H100.", "searches for saddles and their ends with a learned potential, and not DFT, 8 runs (106 atoms): 255 to 559 s each on one shared H100.", "saddles from proposed paths, in r²SCAN at the searches' cutoff, in our DFT code, 4 runs (106 atoms): 119 to 192 s each on one H100.", "bands that could complete a lower chain, in r²SCAN at the searches' cutoff, in our DFT code, 3 runs (106 atoms): 42 to 61 s each on one H100.", "relaxations of the film with the guest taken out, in r²SCAN at the searches' cutoff, in our DFT code, 4 runs (105 atoms): 514 to 977 s each on 4 vCPUs (AMD EPYC 9755).", "single points in r²SCAN, with the search for lower states, in our DFT code, 10 runs (105 to 106 atoms): 77 to 686 s each on 8 vCPUs (AMD EPYC 9755).", "single points in r²SCAN, then r²SCAN+rVV10, then PBEsol, with the search for lower states, in our DFT code, 6 runs (106 atoms): 120 to 200 s each on 8 vCPUs (AMD EPYC 9755).", "single points in HSE06, then DD-PBE0, with the search for lower states, in our DFT code, 6 runs (106 atoms): 15 to 26 s each on one H100."]}